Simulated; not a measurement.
{"material": "I4/mcm TiSb₂(110) on R-3m MoB₂(01-12)", "family": "joints between two conductors", "design": {"substrate": "MoB2", "film": "TiSb2", "fit": 1}, "method": "One abrupt interface between two stoichiometric slabs in vacuum, at 0 K, with the film strained to the substrate. Indices are on the axes of each space group's standard setting. Each crystal was relaxed beforehand in r²SCAN+rVV10 in VASP. The learned potential PET-MAD ranked its faces and endings, and with D3 chose the arrangement, and but for magnetic metals and some other magnets set the film's thinning and inner displacements and each slab's far face, which DFT holds as they are. r²SCAN+rVV10 in our DFT code (PAW, 480 eV, dipole correction) relaxed up to 6 Å on each side of the interface, and the same atoms of each slab alone, for up to three pairs of endings. The values are those of the pair with the highest work of separation less the cost of its two cuts, which is the potential's less what the bare slabs gain in DFT.", "check_against_measurements": {"summary": "The works were compared with published values for 30 pairs. The 6 pairs of solid elements, whose values rest on estimated surface energies, were 0.27 J/m² off (root mean square), but the 24 of a metal on a carbide, nitride or boride, mostly measured as liquid drops and then raised by 28% (the median by which the solid metals' calculated surface energies exceed their liquids' measured surface tensions), were 1.3 J/m² too high on average, and their differences hardly beat predicting none (1.15 against 1.26 J/m²). The work functions of 41 faces, nearly all of elements, were 0.31 eV off, and 0.11 eV too low on average. Works between other compounds, and the distance, are unchecked. About a fifth of the library was added after this comparison: most of its magnets, ordered alloys and semimetals, every crystal of over 24 atoms, and those with Pr, Nd or a noble gas.", "properties": {"work of separation": {"bar": "missed, with an error in a change of 1.18 J/m², against a bar of 0.45 and 1.44 for predicting no change", "least_change_taken_as_resolved": "1.45 J/m²"}, "contact potential": {"bar": "missed, with an error in a change of 0.41 eV, against a bar of 0.30 and 0.82 for predicting no change", "least_change_taken_as_resolved": "0.45 eV"}}}, "warnings": ["Nothing tests how far the two crystals would react in time, or whether this interface could be grown. Other faces, endings or oxygen contents can give very different values."], "caution": "Some of these results are doubtful; see the notes after them.", "substrate": {"formula": "MoB2", "space_group": "R-3m", "lattice_lengths_A": [3.009, 3.009, 20.905], "face": "(01-12)", "cells_in_the_ending": 1, "outer_planes_before_relaxing": "Mo, B₂ at 0.5 Å, B₂ at 1.3 Å, Mo at 1.8 Å", "on_the_relaxed_bare_face": "each element's outermost atom lies at a depth of 0.0 Å for Mo and 0.2 Å for B", "bare_work_function_eV": 4.27}, "film": {"formula": "TiSb2", "space_group": "I4/mcm", "lattice_lengths_A": [6.677, 6.677, 5.785], "face": "(110)", "cells_in_the_ending": 1, "outer_planes_before_relaxing": "Sb, Ti₂ at 0.9 Å, Sb at 1.9 Å", "on_the_relaxed_bare_face": "each element's outermost atom lies at a depth of 0.0 Å for Sb and 1.1 Å for Ti", "note": "The lattice lengths are the unstrained crystal's, and the bare levels the strained film's.", "bare_work_function_eV": 4.81}, "fit": "4 cells of TiSb₂(110) on 5 of MoB₂(01-12), with [1-10] along [4-3-11], in 108.1 Å² and 222 atoms; the film is strained by +0.8% and −1.8% in the plane and +0.4% along its normal", "values": {"work_of_separation_J_per_m2": 2.69, "shortest_distance_across_A": 2.23, "contact_potential_eV": 0.55}, "standard_errors": {}, "definitions": {"work_of_separation_J_per_m2": "The energy to part the interface into two relaxed slabs, with the film still strained.", "shortest_distance_across_A": "The shortest distance between an atom of the substrate and one of the film.", "contact_potential_eV": "The film's work function less the substrate's, on the bare faces that join."}, "search": ["the learned potential PET-MAD, with D3's dispersion, relaxed 32 placings of 2 pairs of endings, and has a work of separation of 2.58 J/m² for this one", "MoB₂ ends, before relaxing and in one cell of its face, in Mo, B₂ at 0.5 Å, B₂ at 1.3 Å, Mo at 1.8 Å", "TiSb₂ ends, before relaxing and in one cell of its face, in Sb, Ti₂ at 0.9 Å, Sb at 1.9 Å"], "other_endings": ["in the same DFT with TiSb₂ ending in Sb₂, Sb at 1.4 Å, Ti₂ at 2.4 Å, which ranks 0.88 J/m² behind: contact potential +0.74 eV and work of separation 1.85 J/m², with a bare work function of 5.00 eV for TiSb₂ and Sb–B nearest across (its joined cell's furthest atom, of Sb, moved 0.57 Å)"], "bonding": "shortest distance across 2.23 Å (Ti–B, the film's atom first); contacts within 1.17 times their covalent radii and 0.7 Å of both atoms' shortest: Ti–B 8.3 per nm² at 2.23–2.63 Å, Sb–B 3.7 per nm² at 2.26–2.52 Å, Sb–Mo 5.6 per nm² at 2.59–3.09 Å, Ti–Mo 8.3 per nm² at 2.71–3.26 Å", "structure": {"cell_A": [[-6.019, 7.182, 0.0], [-9.028, -7.182, 0.0], [0.0, 0.0, 40.32]], "symbols": "Mo B B B B Mo Mo B B B B Mo Mo B B B B Mo Mo B B B B Mo Mo B B B B Mo Mo B B B B Mo Mo B B B B Mo Mo B B B B Mo Mo B B B B Mo Mo B B B B Mo Mo B B B B Mo Mo B B B B Mo Mo B B B B Mo Mo B B B B Mo Mo B B B B Mo Mo B B B B Mo Mo B B B B Mo Mo B B B B Mo Mo B B B B Mo Mo B B B B Mo Mo B B B B Mo Mo B B B B Mo Mo B B B B Mo Mo B B B B Mo Mo B B B B Mo Sb Sb Sb Ti Ti Sb Sb Sb Sb Ti Ti Sb Sb Sb Sb Ti Ti Sb Sb Sb Sb Ti Ti Sb Sb Sb Sb Ti Ti Sb Sb Sb Sb Ti Ti Sb Sb Sb Sb Ti Ti Sb Sb Sb Sb Ti Ti Sb Sb Sb Sb Ti Ti Sb Sb Sb Sb Ti Ti Sb Sb Sb Sb Ti Ti Sb Sb Sb Sb Ti Ti Sb", "substrate_atoms": 150, "positions_from_the_learned_potential_A": [[-10.54, 2.58, 7.21], [-9.03, 4.21, 7.47], [-10.54, 0.44, 7.93], [-9.03, 1.18, 8.19], [-4.51, -2.6, 8.15], [-3.01, -1.0, 8.83], [-9.03, 3.13, 9.58], [-4.52, -2.36, 9.99], [-9.03, 0.98, 10.13], [-10.54, 1.8, 10.79], [-3.01, -2.1, 10.85], [-4.51, -0.37, 11.31], [-4.51, -3.43, 12.09], [-3.01, -1.71, 12.55], [-10.53, 1.61, 12.62], [-6.02, -4.76, 13.31], [-4.51, -1.45, 13.38], [-9.03, 0.27, 13.85], [-6.02, -2.78, 14.62], [-4.51, -1.05, 15.08], [-9.03, 2.24, 15.14], [-10.54, 3.06, 15.79], [-6.02, -0.79, 15.94], [-10.53, 0.9, 16.3], [-4.52, -2.14, 17.1], [-3.02, -0.46, 17.69], [-10.53, 2.9, 17.64], [-6.03, -3.54, 18.12], [-4.51, -0.22, 18.53], [-9.07, 1.52, 18.66], [-7.53, 2.58, 7.21], [-6.02, 4.21, 7.47], [-7.53, 0.44, 7.93], [-6.02, 1.18, 8.19], [-7.52, 4.58, 8.15], [-6.02, 6.18, 8.83], [-6.02, 3.13, 9.58], [-7.52, 4.82, 9.99], [-6.02, 0.98, 10.13], [-7.53, 1.8, 10.79], [-6.02, 5.08, 10.85], [-1.5, -0.37, 11.31], [-7.52, 3.75, 12.09], [-6.02, 5.48, 12.55], [-7.52, 1.61, 12.62], [-9.03, 2.42, 13.31], [-7.52, 5.74, 13.38], [-6.02, 0.27, 13.85], [-9.03, 4.41, 14.62], [-1.51, -1.05, 15.09], [-6.02, 2.24, 15.14], [-7.52, 3.07, 15.81], [-3.0, -0.79, 15.94], [-7.52, 0.92, 16.35], [-7.52, 5.05, 17.15], [-5.98, 6.76, 17.7], [-7.51, 2.87, 17.63], [-9.04, 3.66, 18.17], [-1.48, -0.17, 18.48], [-6.01, 1.5, 18.76], [-4.52, 2.58, 7.21], [-12.04, -2.97, 7.47], [-4.52, 0.44, 7.93], [-3.01, 1.18, 8.19], [-4.51, 4.58, 8.15], [-12.04, -1.0, 8.83], [-3.01, 3.13, 9.58], [-4.52, 4.82, 9.99], [-3.01, 0.98, 10.13], [-4.52, 1.8, 10.79], [-12.04, -2.1, 10.85], [-13.54, -0.37, 11.31], [-4.51, 3.75, 12.09], [-12.04, -1.71, 12.55], [-4.51, 1.61, 12.62], [-6.02, 2.42, 13.31], [-13.54, -1.45, 13.38], [-3.01, 0.27, 13.85], [-6.02, 4.41, 14.63], [-13.54, -1.06, 15.08], [-3.01, 2.23, 15.15], [-4.52, 3.06, 15.82], [-6.02, 6.39, 15.94], [-4.53, 0.9, 16.37], [-4.54, 5.03, 17.1], [-12.02, -0.53, 17.68], [-4.54, 2.86, 17.66], [-6.03, 3.71, 18.29], [-13.49, -0.21, 18.56], [-3.05, 1.51, 18.83], [-10.54, -4.6, 7.21], [-9.03, -2.97, 7.47], [-1.51, 0.44, 7.93], [-9.03, -6.01, 8.19], [-10.53, -2.6, 8.15], [-9.03, -1.0, 8.83], [-9.03, -4.05, 9.58], [-10.53, -2.36, 9.99], [-9.03, -6.2, 10.13], [-10.54, -5.38, 10.79], [-9.03, -2.1, 10.85], [-10.53, -0.37, 11.31], [-10.53, -3.43, 12.09], [-9.03, -1.71, 12.55], [-1.5, 1.61, 12.62], [-3.01, 2.42, 13.31], [-10.53, -1.45, 13.38], [-9.03, -6.91, 13.85], [-12.03, -2.79, 14.61], [-10.53, -1.07, 15.08], [-9.03, -4.96, 15.15], [-10.53, -4.15, 15.83], [-12.04, -0.82, 15.92], [-1.49, 0.89, 16.39], [-10.52, -2.17, 17.1], [-9.03, -0.55, 17.71], [-10.54, -4.34, 17.7], [-12.05, -3.54, 18.16], [-10.52, -0.23, 18.4], [-8.98, -5.62, 18.9], [-7.53, -4.6, 7.21], [-6.02, -2.97, 7.47], [-13.55, 0.44, 7.93], [-12.04, 1.18, 8.19], [-7.52, -2.6, 8.15], [-6.02, -1.0, 8.83], [-6.02, -4.05, 9.58], [-7.52, -2.36, 9.99], [-12.04, 0.98, 10.13], [-7.53, -5.38, 10.79], [-6.02, -2.1, 10.85], [-7.52, -0.37, 11.31], [-7.52, -3.43, 12.09], [-6.02, -1.71, 12.55], [-7.52, -5.57, 12.62], [-9.03, -4.76, 13.31], [-7.52, -1.45, 13.38], [-12.04, 0.27, 13.85], [-9.03, -2.79, 14.63], [-7.52, -1.06, 15.09], [-12.04, 2.23, 15.14], [-7.53, -4.14, 15.81], [-9.03, -0.81, 15.92], [-13.53, 0.89, 16.38], [-7.52, -2.16, 17.1], [-6.01, -0.52, 17.74], [-7.53, -4.34, 17.64], [-9.03, -3.57, 18.2], [-7.53, -0.22, 18.43], [-11.94, 1.48, 18.69], [-8.68, 2.01, 33.11], [-6.76, -0.33, 33.11], [-4.68, -2.75, 31.82], [-10.35, 1.74, 30.73], [-8.08, 3.52, 30.7], [-7.71, 0.83, 29.87], [-5.6, -1.65, 28.39], [-9.82, 3.31, 28.39], [-7.71, 0.83, 26.95], [-8.09, 3.53, 26.03], [-10.34, 1.73, 26.0], [-4.68, -2.77, 25.04], [-8.62, 2.01, 23.65], [-6.65, -0.12, 23.71], [-4.71, -2.74, 22.03], [-10.36, 1.71, 21.18], [-7.65, 3.51, 19.96], [-7.7, 0.66, 20.76], [-7.93, -3.38, 33.11], [-12.02, 1.46, 33.11], [-9.95, -0.95, 31.82], [-9.6, -3.65, 30.73], [-7.33, -1.87, 30.7], [-6.96, -4.56, 29.87], [-10.87, 0.14, 28.39], [-9.07, -2.07, 28.39], [-6.96, -4.55, 26.95], [-7.34, -1.86, 26.03], [-9.59, -3.66, 26.0], [-9.97, -0.93, 25.06], [-7.94, -3.55, 23.73], [-12.09, 1.47, 23.63], [-10.04, -1.0, 22.13], [-9.58, -3.69, 21.32], [-7.35, -1.82, 21.63], [-6.98, -4.21, 20.53], [-13.2, -1.58, 33.11], [-11.27, -3.92, 33.11], [-9.2, -6.34, 31.82], [-5.83, 5.33, 30.73], [-12.6, -0.07, 30.7], [-12.23, -2.76, 29.87], [-10.12, -5.24, 28.39], [-14.33, -0.28, 28.39], [-12.23, -2.76, 26.95], [-12.6, -0.06, 26.03], [-5.83, 5.32, 26.0], [-9.25, -6.41, 25.11], [-13.16, -1.6, 23.61], [-11.3, -3.83, 23.7], [-9.13, -6.44, 21.77], [-5.83, 5.61, 19.72], [-12.66, -0.05, 20.99], [-12.04, -2.85, 20.29], [-3.42, 0.21, 33.11], [-7.51, 5.05, 33.11], [-5.43, 2.64, 31.82], [-5.08, -0.06, 30.73], [-2.82, 1.73, 30.7], [-2.45, -0.97, 29.87], [-6.36, 3.73, 28.39], [-4.55, 1.52, 28.39], [-2.44, -0.96, 26.95], [-2.82, 1.73, 26.03], [-5.08, -0.07, 26.0], [-5.41, 2.67, 25.15], [-3.39, 0.13, 23.7], [-7.53, 5.01, 23.66], [-5.31, 2.83, 21.34], [-4.89, 0.01, 21.11], [-2.69, 1.72, 21.46], [-2.38, -0.95, 20.6]], "relaxed_positions_A": [[-10.54, 2.58, 7.21], [-9.03, 4.21, 7.47], [-10.54, 0.44, 7.93], [-9.03, 1.18, 8.19], [-4.51, -2.6, 8.15], [-3.01, -1.0, 8.83], [-9.03, 3.13, 9.58], [-4.52, -2.36, 9.99], [-9.03, 0.98, 10.13], [-10.54, 1.8, 10.79], [-3.01, -2.1, 10.85], [-4.51, -0.37, 11.31], [-4.51, -3.43, 12.09], [-3.01, -1.71, 12.55], [-10.53, 1.61, 12.62], [-6.02, -4.76, 13.31], [-4.51, -1.45, 13.38], [-9.03, 0.27, 13.85], [-6.03, -2.78, 14.63], [-4.52, -1.05, 15.09], [-9.03, 2.24, 15.14], [-10.54, 3.05, 15.8], [-6.03, -0.79, 15.95], [-10.54, 0.88, 16.32], [-4.52, -2.11, 17.11], [-3.02, -0.46, 17.72], [-10.53, 2.91, 17.66], [-6.03, -3.55, 18.14], [-4.51, -0.22, 18.56], [-9.08, 1.54, 18.69], [-7.53, 2.58, 7.21], [-6.02, 4.21, 7.47], [-7.53, 0.44, 7.93], [-6.02, 1.18, 8.19], [-7.52, 4.58, 8.15], [-6.02, 6.18, 8.83], [-6.02, 3.13, 9.58], [-7.52, 4.82, 9.99], [-6.02, 0.98, 10.13], [-7.53, 1.8, 10.79], [-6.02, 5.08, 10.85], [-1.5, -0.37, 11.31], [-7.52, 3.75, 12.09], [-6.02, 5.48, 12.55], [-7.52, 1.61, 12.62], [-9.03, 2.42, 13.31], [-7.52, 5.74, 13.38], [-6.02, 0.27, 13.85], [-9.03, 4.41, 14.63], [-1.51, -1.05, 15.09], [-6.03, 2.23, 15.14], [-7.53, 3.06, 15.82], [-3.0, -0.8, 15.95], [-7.54, 0.91, 16.36], [-7.52, 5.06, 17.18], [-5.99, 6.76, 17.71], [-7.51, 2.86, 17.63], [-9.04, 3.66, 18.18], [-1.48, -0.14, 18.49], [-5.99, 1.51, 18.78], [-4.52, 2.58, 7.21], [-12.04, -2.97, 7.47], [-4.52, 0.44, 7.93], [-3.01, 1.18, 8.19], [-4.51, 4.58, 8.15], [-12.04, -1.0, 8.83], [-3.01, 3.13, 9.58], [-4.52, 4.82, 9.99], [-3.01, 0.98, 10.13], [-4.52, 1.8, 10.79], [-12.04, -2.1, 10.85], [-13.54, -0.37, 11.31], [-4.51, 3.75, 12.09], [-12.04, -1.71, 12.55], [-4.51, 1.61, 12.62], [-6.02, 2.42, 13.31], [-13.54, -1.45, 13.38], [-3.01, 0.27, 13.85], [-6.03, 4.41, 14.63], [-13.55, -1.06, 15.08], [-3.02, 2.23, 15.15], [-4.52, 3.04, 15.81], [-6.02, 6.39, 15.94], [-4.52, 0.89, 16.38], [-4.54, 5.05, 17.1], [-12.02, -0.53, 17.7], [-4.55, 2.86, 17.65], [-6.02, 3.71, 18.28], [-13.49, -0.21, 18.56], [-3.05, 1.54, 18.85], [-10.54, -4.6, 7.21], [-9.03, -2.97, 7.47], [-1.51, 0.44, 7.93], [-9.03, -6.01, 8.19], [-10.53, -2.6, 8.15], [-9.03, -1.0, 8.83], [-9.03, -4.05, 9.58], [-10.53, -2.36, 9.99], [-9.03, -6.2, 10.13], [-10.54, -5.38, 10.79], [-9.03, -2.1, 10.85], [-10.53, -0.37, 11.31], [-10.53, -3.43, 12.09], [-9.03, -1.71, 12.55], [-1.5, 1.61, 12.62], [-3.01, 2.42, 13.31], [-10.53, -1.45, 13.38], [-9.03, -6.91, 13.85], [-12.04, -2.79, 14.62], [-10.53, -1.08, 15.08], [-9.03, -4.96, 15.14], [-10.53, -4.16, 15.82], [-12.04, -0.82, 15.92], [-1.49, 0.9, 16.4], [-10.53, -2.15, 17.12], [-9.04, -0.55, 17.76], [-10.52, -4.35, 17.69], [-12.05, -3.57, 18.11], [-10.54, -0.21, 18.45], [-8.99, -5.61, 18.91], [-7.53, -4.6, 7.21], [-6.02, -2.97, 7.47], [-13.55, 0.44, 7.93], [-12.04, 1.18, 8.19], [-7.52, -2.6, 8.15], [-6.02, -1.0, 8.83], [-6.02, -4.05, 9.58], [-7.52, -2.36, 9.99], [-12.04, 0.98, 10.13], [-7.53, -5.38, 10.79], [-6.02, -2.1, 10.85], [-7.52, -0.37, 11.31], [-7.52, -3.43, 12.09], [-6.02, -1.71, 12.55], [-7.52, -5.57, 12.62], [-9.03, -4.76, 13.31], [-7.52, -1.45, 13.38], [-12.04, 0.27, 13.85], [-9.03, -2.79, 14.63], [-7.53, -1.06, 15.09], [-12.04, 2.24, 15.14], [-7.53, -4.15, 15.8], [-9.03, -0.8, 15.94], [-13.54, 0.89, 16.39], [-7.53, -2.14, 17.13], [-6.02, -0.53, 17.77], [-7.54, -4.34, 17.63], [-9.03, -3.56, 18.2], [-7.54, -0.19, 18.45], [-11.95, 1.47, 18.71], [-8.64, 2.03, 33.21], [-6.72, -0.31, 33.21], [-4.64, -2.73, 31.92], [-10.31, 1.75, 30.83], [-8.04, 3.54, 30.8], [-7.67, 0.85, 29.97], [-5.56, -1.63, 28.49], [-9.78, 3.33, 28.49], [-7.67, 0.85, 27.05], [-8.05, 3.54, 26.13], [-10.3, 1.75, 26.1], [-4.63, -2.74, 25.15], [-8.63, 1.99, 23.78], [-6.65, -0.11, 23.86], [-4.65, -2.74, 22.09], [-10.25, 1.72, 21.3], [-7.61, 3.53, 19.96], [-7.64, 0.66, 20.76], [-7.89, -3.36, 33.21], [-11.98, 1.48, 33.21], [-9.91, -0.93, 31.92], [-9.56, -3.63, 30.83], [-7.29, -1.85, 30.8], [-6.92, -4.54, 29.97], [-10.83, 0.16, 28.49], [-9.03, -2.06, 28.49], [-6.92, -4.54, 27.05], [-7.3, -1.84, 26.13], [-9.55, -3.64, 26.1], [-9.94, -0.92, 25.17], [-7.91, -3.55, 23.8], [-12.05, 1.48, 23.7], [-10.0, -0.99, 22.16], [-9.53, -3.65, 21.35], [-7.27, -1.78, 21.78], [-6.84, -4.04, 20.47], [-13.16, -1.56, 33.21], [-11.23, -3.9, 33.21], [-9.16, -6.32, 31.92], [-5.79, 5.34, 30.83], [-12.56, -0.05, 30.8], [-12.19, -2.74, 29.97], [-10.08, -5.22, 28.49], [-14.29, -0.26, 28.49], [-12.19, -2.74, 27.05], [-12.56, -0.05, 26.13], [-5.79, 5.34, 26.1], [-9.21, -6.38, 25.27], [-13.09, -1.57, 23.71], [-11.24, -3.79, 23.77], [-9.06, -6.42, 21.76], [-5.74, 5.57, 19.74], [-12.58, 0.0, 21.02], [-12.0, -2.87, 20.26], [-3.38, 0.23, 33.21], [-7.47, 5.07, 33.21], [-5.39, 2.66, 31.92], [-5.04, -0.04, 30.83], [-2.78, 1.74, 30.8], [-2.41, -0.95, 29.97], [-6.31, 3.75, 28.49], [-4.51, 1.54, 28.49], [-2.4, -0.94, 27.05], [-2.78, 1.75, 26.13], [-5.04, -0.05, 26.1], [-5.38, 2.68, 25.28], [-3.34, 0.15, 23.79], [-7.49, 5.05, 23.78], [-5.25, 2.84, 21.31], [-4.84, 0.02, 21.12], [-2.64, 1.74, 21.53], [-2.31, -0.91, 20.6]], "largest_force_eV_per_A": 0.048}, "notes_on_the_results": {"warnings": ["The joined cell has rearranged, moving an atom of Ti in TiSb₂ by 1.7 Å, and another search could end elsewhere."]}, "run_times": ["structure search with the learned potential PET-MAD and D3 (222 atoms): 501 s on 16 vCPUs (AMD EPYC).", "r²SCAN+rVV10 relaxation of a slab in our DFT code, 5 runs (72 to 222 atoms): 61 to 851 s each on 16 vCPUs (AMD EPYC, Intel Xeon).", "r²SCAN+rVV10 single point of a slab in our DFT code, 2 runs (222 atoms): 373 to 390 s each on 60 vCPUs (Intel Xeon).", "r²SCAN+rVV10 single point of a slab in our DFT code, 3 runs (72 to 150 atoms): 140 to 186 s each on 16 vCPUs (AMD EPYC)."]}